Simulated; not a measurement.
{"formula": "PuCl3", "space_group": "P6_3/m", "property": "surface energy and band edges", "of": {"face": "(1 2 -3 0)", "termination": "Cl, with Cl at 1.26 Å, Pu at 1.86 Å and Cl at 2.21 Å beneath it as cut"}, "method": {"name": "r²SCAN on a slab", "program": "dft"}, "notes": ["The cut isn't flat, but goes round some atoms.", "The cut breaks 7.2 Pu–Cl (2.92 to 2.93 Å) bonds per nm², for the two new faces together.", "The slab is bare and stoichiometric. A learned potential (PET-OMat) chose its cut and starting positions, from which r²SCAN relaxed it.", "The values leave out spin–orbit coupling.", "The remaining notes are on the crystal's structure and ground state.", "A partly filled 5f shell has several states in r²SCAN, and a calculation can end in one that is up to 0.1 eV per atom above the lowest, with another gap and another ranking of the magnetic orders.", "r²SCAN puts the filled 5f levels of plutonium too high and the empty ones too low, so the real gap may be much wider than r²SCAN's, as it was by 1.5 to 2 eV in our tests of three dioxides.", "With spin–orbit coupling a gap in r²SCAN is usually too narrow, so it needn't be nearer the real one than the gap without.", "r²SCAN can choose the wrong magnetic order, or give one to a crystal that really has none."], "caution": "Some of these results are doubtful; see the notes after them.", "structure": {"cell": {"a": 7.412, "c": 4.284}, "sites": [["Pu", "2c", "1/3", "2/3", 0.25], ["Cl", "6h", 0.3895, 0.0853, 0.25]], "relaxed_in": "r²SCAN", "starting_structure": "a measured one from the Crystallography Open Database", "slab": {"atoms": 40, "thickness_A": 12.2, "surface_cell": {"a": 4.28, "b": 19.48, "gamma": 90.0}}}, "values": {"surface_energy_J_per_m2": null, "ionisation_energy_eV": null, "electron_affinity_eV": null}, "ground_state": {"method": "r²SCAN", "program": "dft", "energy_above_hull_meV_per_atom": 0, "magnetic_order": "ferromagnetic", "kind_of_order_is_decided_in_this_method": false}, "notes_on_the_results": {"notes": ["The slab, or the cell that it's set against, may not have kept the crystal's state of spins and orbitals. So its figures are unreliable, and none is given as a value.", "The remaining notes are on the crystal's structure and ground state.", "The ground state's moments on plutonium are the spins alone, without the orbital moments that spin–orbit coupling brings. The real moments on plutonium, and their order, may be quite different, or they may vanish.", "A distortion to a lower symmetry strains the crystal by up to 0.7% and shifts atoms by up to 0.04 Å, which is averaged out in the structure that is given."], "on_the_method": {"known_error": "None applies, since it gives no value."}}, "run_times": {"this_property": ["The learned potential PET-OMat, first guess at the structure, which DFT may not use (8 atoms): 11 s on 4 vCPUs (AMD EPYC).", "The learned potential PET-OMat, screening and relaxations of candidate slabs, 3 runs (at most 96 atoms): from 65 s (1 face) to 5.5 min (14 faces) on 16 vCPUs (AMD EPYC), summing to 8.0 min.", "r²SCAN relaxation in a fixed cell, 6 runs (spin-polarised, cell with vacuum): from 2.5 min (16 atoms, 18 k-points, 4 steps) to 23 min (24 atoms, 12 k-points, 4 steps) on 16 vCPUs, summing to 52 min.", "r²SCAN relaxation in a fixed cell, 2 runs (40 atoms, 12 k-points, spin-polarised, cell with vacuum, 4 steps): 82 min to 2.5 h each on 32 vCPUs (Intel Xeon).", "r²SCAN single point, 9 runs (spin-polarised): from 22 s (8 atoms, 210 k-points) to 13 min (40 atoms, 14 k-points, cell with vacuum) on 16 vCPUs (AMD EPYC), summing to 37 min.", "r²SCAN single point, 2 runs (spin-polarised): 82 s (8 atoms, 168 k-points) and 8.8 min (16 atoms, 12 k-points, cell with vacuum) on 4 vCPUs (AMD EPYC).", "r²SCAN single point, 2 runs (40 atoms, 21 k-points, spin-polarised, cell with vacuum): 43 min to 1.8 h each on 32 vCPUs (Intel Xeon).", "r²SCAN single point with band energies, 2 runs (spin-polarised, cell with vacuum): 3.4 min (24 atoms, 28 k-points, bands at 26 k-points) and 6.3 min (40 atoms, 21 k-points, bands at 21 k-points) on 16 vCPUs (AMD EPYC).", "r²SCAN single point with band energies, 2 runs (8 atoms, bands at 1 k-point, spin-polarised): 49 s (45 k-points) and 89 s (96 k-points) on 4 vCPUs (Intel Xeon).", "r²SCAN single point with band energies (40 atoms, 21 k-points, bands at 21 k-points, spin-polarised, cell with vacuum): 19 min on 32 vCPUs (AMD EPYC).", "HSE06 single point with band energies, 2 runs (8 atoms, 45 k-points, bands at 6 k-points, spin-polarised): 1.8 to 2.1 min each on 16 vCPUs.", "PBEsol+U single point, 2 runs (8 atoms, 12 k-points, spin-polarised): 8 to 14 s each on 4 vCPUs (AMD EPYC).", "PBEsol+U search for the lowest filling of the orbitals (8 atoms, 12 k-points, spin-polarised, light settings): 36 s on 4 vCPUs (AMD EPYC).", "HSE06 single point, with its SCF unconverged, 3 runs (spin-polarised, cell with vacuum): from 94 s (16 atoms, 12 k-points) to 7.3 min (24 atoms, 8 k-points) on 16 vCPUs (AMD EPYC), summing to 12 min.", "HSE06 single point (16 atoms, 12 k-points, spin-polarised, cell with vacuum): 46 min on 16 vCPUs (AMD EPYC).", "r²SCAN relaxation in a fixed cell, with its SCF unconverged, 3 runs (12 k-points, spin-polarised, cell with vacuum): from 9.6 min (24 atoms, 3 steps) to 15 min (40 atoms) on 16 vCPUs (AMD EPYC), summing to 37 min.", "r²SCAN single point, with its SCF unconverged, 2 runs (40 atoms, 21 k-points, spin-polarised, cell with vacuum): 12 min to 2.3 h each on 16 vCPUs.", "r²SCAN single point with band energies, with its SCF unconverged (40 atoms, 21 k-points, bands at 21 k-points, spin-polarised, cell with vacuum): 11 min on 16 vCPUs (Intel Xeon).", "Together these used 310 vCPU-hours.", "These runs were for 5 cuts of its faces together."]}}